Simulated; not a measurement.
{"formula": "Rb4Au2O", "space_group": "I4/mmm", "property": "band gap under pressure", "method": {"name": "r²SCAN, from cells of slightly less and more volume with the shape and atoms relaxed, at 0 K", "program": "dft", "known_error": "In our tests of r²SCAN on nine mostly stiff crystals without moments, the gap's dE/d ln V was on average 1.0 eV from the measured one and its dE/dP 7 meV per GPa, though a soft crystal's error per GPa can be many times that."}, "notes": ["The slopes leave out spin–orbit coupling, which can change them.", "The remaining notes are on the crystal's structure and ground state.", "In an intermetallic compound, boride, carbide or silicide of a transition metal, the gap in r²SCAN can be too wide as well as too narrow."], "values": {"gap_slope_with_pressure_meV_per_GPa": -130, "gap_slope_with_log_volume_eV": 1.83, "least_direct_gap_slope_with_log_volume_eV": 1.67, "hydrostatic_bulk_modulus_GPa": 14.0}, "structure": {"cell": {"a": 5.478, "c": 17.281}, "sites": [["Rb", "4c", 0, 0.5, 0], ["Rb", "4e", 0, 0, 0.1553], ["Au", "4e", 0, 0, 0.3589], ["O", "2a", 0, 0, 0]], "relaxed_in": "r²SCAN", "starting_structure": "a calculated one, made by putting other elements into a structure from the Materials Project or the Crystallography Open Database and relaxing it with the learned potential PET-OMat"}, "ground_state": {"method": "r²SCAN", "program": "dft", "energy_above_hull_meV_per_atom": 24, "band_gap_eV": 0.56, "band_gap_with_spin_orbit_eV": 0.51, "magnetic_order": "none"}, "notes_on_the_results": {"notes": ["With 2% less and more volume (steps of 0.02 in ln V), and the shape and atoms relaxed, the pressure changes by +0.29 and −0.27 GPa, which is a bulk modulus of 14.0 GPa. Each 1% of volume changes a by 0.33% and c by 0.34%.", "The r²SCAN gap changes by −37 meV when squeezed and by +36 meV when stretched, so dE/d ln V is 1.83 eV and dE/dP is −130.4 meV per GPa.", "The least direct gap changes by −34 meV when squeezed and by +33 meV when stretched, so its dE/d ln V is 1.67 eV and its dE/dP is −119.1 meV per GPa."]}, "run_times": {"this_property": ["r²SCAN relaxation in a fixed cell, 5 runs (7 atoms, 147 k-points): from 12 s (1 step) to 24 s (4 steps) on 4 vCPUs (Intel Xeon), summing to 86 s.", "r²SCAN single point with band energies, 3 runs (7 atoms, 100 k-points): from 14 s (bands at 20 k-points) to 16 s (bands at 23 k-points) on 4 vCPUs (Intel Xeon), summing to 45 s.", "Together these used 8.7 vCPU-minutes."]}}